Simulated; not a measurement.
{"series": "Capture at the levels of Ir_Sn in rutile SnO₂", "what_changes": "the charge", "about": "These values are gathered from the members' own records, and the series may have further members that aren't given here. A pair of members is compared in the methods that have both. The methods disagree on it if two put it in opposite orders, each by more than any stated margin, and it's otherwise too close to tell if one is within that margin. Signs are counted likewise. A percentage is null where the mean size is within the margin. Agreement between methods doesn't show that they're right.", "quantities": [{"quantity": "the level above the valence band, in eV", "methods_and_checks": ["DFT, in supercells of 120 to 224 sites, with the screened hybrid HSE06, r²SCAN with 1/ε∞ of exact exchange (DD-r²SCAN), the middle-range hybrid HISS and plain r²SCAN. Each has its own band edges and its own curves, along the line between the two charges' minima. A small v is a vacancy. HSE06's levels passed their lab check, missing 55 measured ones, mostly in Si, Ge and GaN, by 0.13 eV on average (10% of the gap), while HISS's and r²SCAN's failed it. HSE06's differences within a host missed by 0.14 eV, nearly their own mean size, its only three in oxides were about 0.4 eV too shallow, and no gate oxide or silicon nitride was checked."], "members": [{"member": "(+2/+1)", "note": "It's outside the gap in r²SCAN.", "HSE06": 0.29, "DD-r²SCAN": 0.58, "HISS": 0.48, "r²SCAN": -0.19}, {"member": "(+1/0)", "HSE06": 1.73, "DD-r²SCAN": 2.19, "HISS": 2.09, "r²SCAN": 1.13}], "agreement": {"margin": 0.03, "all methods": {"on_each_pair's_order": {"disagree": 0}}, "DD-r²SCAN against HSE06": {"on_each_member's_sign": {"disagree": 0}, "on_each_pair's_order": {"disagree": 0}, "mean_difference": 0.375, "mean_absolute_difference_as_percent_of_the_mean_size": 37.1, "mean_absolute_difference_in_changes_between_members_as_percent_of_their_mean_size": 11.8}, "HISS against HSE06": {"on_each_member's_sign": {"disagree": 0}, "on_each_pair's_order": {"disagree": 0}, "mean_difference": 0.275, "mean_absolute_difference_as_percent_of_the_mean_size": 27.2, "mean_absolute_difference_in_changes_between_members_as_percent_of_their_mean_size": 11.8}, "r²SCAN against HSE06": {"on_each_pair's_order": {"disagree": 0}, "mean_difference": -0.54, "mean_absolute_difference_as_percent_of_the_mean_size": 53.5, "mean_absolute_difference_in_changes_between_members_as_percent_of_their_mean_size": 8.3}}}, {"quantity": "the mean of the two charges' relaxation energies, in eV", "methods_and_checks": ["DFT, in supercells of 120 to 224 sites, with the screened hybrid HSE06, r²SCAN with 1/ε∞ of exact exchange (DD-r²SCAN), the middle-range hybrid HISS and plain r²SCAN. Each has its own band edges and its own curves, along the line between the two charges' minima. A small v is a vacancy. These missed their lab check: 20 in HSE06, mostly in GaN, were too large by 0.17 eV on average (53% of their mean), as an offset and not a factor, though changes within a host were good to 28%."], "members": [{"member": "(+2/+1)", "note": "r²SCAN's rests on an extended curve.", "HSE06": 0.71, "DD-r²SCAN": 0.74, "HISS": 0.84, "r²SCAN": 0.58}, {"member": "(+1/0)", "HSE06": 0.68, "DD-r²SCAN": 0.72, "HISS": 0.76}]}, {"quantity": "the classical barrier to capturing an electron, in eV, where the level is in the gap and the curves give one under 2.5", "methods_and_checks": ["DFT, in supercells of 120 to 224 sites, with the screened hybrid HSE06, r²SCAN with 1/ε∞ of exact exchange (DD-r²SCAN), the middle-range hybrid HISS and plain r²SCAN. Each has its own band edges and its own curves, along the line between the two charges' minima. A small v is a vacancy. These missed their lab check: half of 16 in HSE06 were 0.12 to 2.3 eV where the measured activation energy is under 0.09, so a high one doesn't show that the real capture is slow."], "members": [{"member": "(+2/+1)"}, {"member": "(+1/0)", "HSE06": 0.08, "r²SCAN": 0.0}]}, {"quantity": "the classical barrier to capturing a hole, in eV, where the level is in the gap and the curves give one under 2.5", "methods_and_checks": ["DFT, in supercells of 120 to 224 sites, with the screened hybrid HSE06, r²SCAN with 1/ε∞ of exact exchange (DD-r²SCAN), the middle-range hybrid HISS and plain r²SCAN. Each has its own band edges and its own curves, along the line between the two charges' minima. A small v is a vacancy. These missed their lab check: half of 16 in HSE06 were 0.12 to 2.3 eV where the measured activation energy is under 0.09, so a high one doesn't show that the real capture is slow."], "members": [{"member": "(+2/+1)", "HSE06": 0.06, "DD-r²SCAN": 0.01, "HISS": 0.03}, {"member": "(+1/0)"}]}]}